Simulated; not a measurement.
{"material": "amorphous Sn₈₀Hf₁₅In₅ oxide", "nominal_atomic_percent": {"Hf": 5.04, "In": 1.68, "O": 66.39, "Sn": 26.89}, "how_its_cells_were_made": "The learned potential PET-MAD-S 1.6 cooled 6 melts of about 101 atoms (starting temperature 3300 to 3800 K) at 73 to 83 K/ps, with its pressure corrected to DFT's, to 45% of their starting temperature, and then to 300 K in a few ps. VASP, in r²SCAN+rVV10 without spin, then relaxed each glass's atoms and volume at 0 K. Springs kept the hot anions from pairing. So fast a quench leaves more disorder than a real glass has, and the composition may really crystallise or unmix.", "cell": "Number 2 of 6. One cell's values scatter about the glass's.", "atoms_in_the_cell": {"Hf": 5, "In": 2, "O": 67, "Sn": 27}, "structure": {"method": "A learned potential's quench, last relaxed in r²SCAN+rVV10 by our DFT code.", "cubic_cell_side_angstrom": 10.728, "positions_angstrom": {"Hf": [[8.56, 4.91, 3.81], [5.77, 10.35, 2.12], [1.25, 5.61, 0.73], [4.53, 4.84, 9.13], [8.63, 2.02, 1.98]], "In": [[2.83, 0.1, 9.14], [5.75, 9.71, 7.96]], "O": [[4.68, 5.56, 4.5], [2.35, 1.17, 7.28], [0.23, 3.11, 8.2], [9.1, 5.2, 8.43], [8.91, 9.59, 5.95], [6.54, 9.66, 3.95], [1.33, 5.87, 7.44], [7.31, 0.23, 9.23], [10.05, 10.07, 0.35], [3.77, 10.47, 2.96], [6.66, 8.25, 9.14], [0.19, 7.66, 5.94], [7.84, 3.13, 0.11], [1.03, 3.84, 5.56], [9.13, 7.45, 10.69], [1.36, 7.03, 9.93], [10.25, 5.84, 4.43], [1.78, 4.78, 2.58], [8.09, 1.07, 3.84], [9.54, 1.5, 5.93], [6.99, 8.59, 1.44], [3.8, 6.46, 7.01], [6.92, 4.52, 4.93], [9.73, 8.22, 8.44], [1.61, 1.59, 4.67], [3.69, 3.33, 5.28], [1.88, 2.07, 2.03], [8.37, 5.62, 1.83], [4.3, 7.85, 3.28], [10.32, 0.84, 2.62], [2.97, 8.92, 5.91], [4.66, 9.17, 0.77], [1.42, 9.15, 8.46], [10.47, 4.65, 0.12], [7.17, 3.53, 2.62], [4.72, 1.14, 0.7], [6.93, 0.06, 6.7], [4.83, 1.19, 8.61], [7.77, 6.91, 3.79], [8.09, 2.65, 8.26], [9.97, 2.01, 0.34], [2.1, 1.59, 10.29], [3.93, 9.16, 8.68], [9.14, 4.25, 5.91], [9.84, 3.4, 3.12], [7.18, 0.79, 1.22], [2.35, 6.43, 4.58], [9.53, 8.81, 3.53], [4.39, 0.47, 5.7], [8.26, 6.84, 6.72], [0.67, 10.32, 5.5], [2.87, 4.44, 10.69], [6.01, 4.75, 7.87], [3.4, 3.82, 7.81], [4.28, 3.85, 2.4], [5.49, 1.61, 3.43], [4.15, 6.73, 9.65], [1.9, 9.75, 0.45], [2.73, 6.98, 1.45], [5.32, 3.5, 10.47], [6.1, 2.48, 6.1], [10.35, 0.26, 8.1], [5.86, 8.25, 6.2], [0.08, 7.09, 1.95], [1.61, 9.13, 3.39], [6.79, 5.93, 10.1], [5.38, 6.04, 1.47]], "Sn": [[2.69, 7.53, 8.39], [8.51, 0.78, 7.66], [9.73, 10.72, 4.35], [6.3, 1.64, 10.21], [8.72, 7.64, 1.96], [10.19, 5.82, 6.61], [1.07, 3.17, 3.54], [2.99, 8.9, 1.93], [7.42, 3.98, 6.83], [5.38, 3.53, 4.08], [2.66, 10.51, 4.73], [0.71, 0.72, 0.86], [9.62, 3.45, 9.59], [5.7, 7.59, 0.11], [2.65, 4.96, 6.13], [0.64, 2.0, 6.63], [0.58, 7.47, 3.93], [0.07, 8.55, 10.17], [7.62, 8.19, 5.25], [8.18, 6.95, 8.89], [6.34, 0.69, 4.94], [6.81, 4.68, 0.97], [3.41, 2.69, 0.84], [4.22, 7.53, 5.25], [10.69, 9.27, 7.04], [3.73, 5.85, 2.75], [4.15, 2.11, 6.9]]}}, "density": {"method": "The volume that VASP's r²SCAN+rVV10 gave after the learned potential's quench.", "known_error": "It was 4% from the measured density (root mean square) in 45 oxide glasses and dense films.", "g_per_cm3": 7.26}, "thermal_conductivity": {"method": "Calculated by the harmonic theory of Allen and Feldman, in r²SCAN+rVV10 without spin, by our plane-wave PAW DFT code. That relaxed the cell's atoms again at its volume, to 0.003 eV/Å, and found its force constants by perturbation theory, at 500 eV and Γ. They were interpolated to 4×4×4 wavevectors, with the long-ranged forces of the Born charges. A mode's diffusivity sums its couplings to the others by the heat flux, and we gave that sum's delta function a Gaussian's standard deviation of 1.1 meV, which is four spacings of the lower half of the modes. The modes have Bose–Einstein statistics, and the structure is frozen at every temperature. Anharmonicity, the long free paths of sound waves, any electrons' heat and a film's interfaces are left out.", "known_error": "It usually reads low, and it failed its check on films. For about 55 bulk oxide glasses at room temperature, it gave a median 0.8 of the measured value, and 0.65 to 1.1 for eight in ten. About a quarter of those were measured as diffusivities, which we multiplied by our own heat capacities. For 19 oxide and nitride films the median was 0.8 too, but that range was 0.5 to 1.6, and it predicted the changes between one laboratory's films no better than assuming none. In–Zn and In–Ga–Zn oxides read 0.45 to 0.75, and no oxide of Hf or Zr could be checked. Other temperatures are nearly unchecked, and the cold values can be much lower still, as Si₃N₄'s was at 100 K.", "cautions": ["Some of these results are doubtful; see the notes after them."], "at_300_k_w_per_m_k": 0.864, "along_x_y_and_z_at_300_k_w_per_m_k": [0.843, 0.91, 0.84], "by_temperature_w_per_m_k": {"100 K": 0.452, "150 K": 0.611, "200 K": 0.725, "250 K": 0.806, "300 K": 0.864, "400 K": 0.936, "500 K": 0.975, "600 K": 0.998}, "notes_on_the_results": {"cautions": ["In this cell, the Bragg reflections are near or over our limit for a glass, so there may be some crystalline order."]}}, "dielectric_response": {"method": "Perturbation theory in r²SCAN+rVV10 by our DFT code, on a shifted 2×2×2 mesh, with the ions' part from the harmonic modes at Γ. One soft mode can dominate that part in a cell.", "known_error": "These weren't themselves checked against measurements. In 356 oxide cells both constants were a median 2% above those of a method in VASP, whose static constant erred by about 25% against measured oxides. That one was 1.6 to 1.8 times too high for five of nine films with much La or Zr, and only 0.4 to 0.6 of the four highest measured constants, those of Nb₂O₅, SrTa₂O₆, LaLuO₃ and a bismuth borate.", "electronic_dielectric_constant": 4.43, "static_dielectric_constant": 21.2, "mean_born_charges_e": {"Hf": 5.05, "In": 3.49, "O": -2.17, "Sn": 4.2}}, "run_times": ["r²SCAN+rVV10 relaxation, perturbation theory with a field and Allen–Feldman sums in our DFT code (101 atoms): 674 s on 16 vCPUs (AMD EPYC)."]}